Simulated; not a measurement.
{"formula": "BaSr2In2", "space_group": "P4/mbm", "property": "magnetic ground state among collinear orders", "method": {"name": "r²SCAN", "program": "dft", "known_error": "On metals with no moment on V to Ni or in an f shell in our tests, it told rightly whether a magnet has a net moment or is an antiferromagnet in 4 of 7, gave moments to 7 of 18 that have no magnetic order, and made weak magnets' moments several times too large. Its competing phases and elements may have used any of our builds. Put on one zero, their energies agreed within 0.13 meV per atom in nine of ten, but about one magnetic run in fifty ended in another state."}, "notes": ["The moments are spins alone, and a site's is that within a sphere whose radius is about 0.4 of its atom's shortest bond."], "caution": "Some of these results are doubtful; see the notes after them.", "values": {"magnetic_order": "ferromagnetic", "kind_of_order_is_decided_in_this_method": false, "net_moment_μB_per_formula_unit": 0.64, "magnetisation_T": 0.04, "site_moments_μB": {"Sr": 0.05, "In": 0.1}, "spin_polarisation_at_fermi_level_percent": -4, "list_of_orders": [{"order": "parallel spins", "energy_meV_per_magnetic_atom": 0}, {"order": "no moments", "energy_meV_per_magnetic_atom": 4.4}]}, "structure": {"cell": {"a": 9.883, "c": 3.818}, "sites": [["Ba", "2a", 0, 0, 0], ["Sr", "4g", 0.129, 0.629, 0], ["In", "4h", 0.3305, 0.8305, 0.5]], "relaxed_in": "r²SCAN", "starting_structure": "a calculated one from the Alexandria database"}, "ground_state": {"method": "r²SCAN", "program": "dft", "energy_above_hull_meV_per_atom": 57}, "notes_on_the_results": {"notes": ["By their coarse meshes of k-points, the list's energies can be several meV off.", "The polarisation is averaged over about 0.1 eV, and is negative since it favours the minority spin.", "The magnetic order is undecided, since the lowest states are too close to rank with confidence. One of them has no moments, and the values are for another. DFT often gives a metal weak moments that the real one lacks, so this one's may not be real.", "No state is clearly lower than this one, of those found from seven collinear starts. The list's distances and energies, per Sr or In atom, are from rougher runs with fewer k-points, on the structure to which parallel spins first relaxed. With the two compared states relaxed and with the full k-points, the best other state lies 2.2 meV per Sr or In atom higher. One rougher run, whose opposed spins are slight within the atomic spheres, ended 0.8 meV per Sr or In atom above parallel spins, and isn't counted among the other states."]}}